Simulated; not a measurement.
{"material": "amorphous SiO₂/largely crystalline HfO₂ with an oxide layer of 75% Ca and 25% Nb", "family": "dipole layers between amorphous silica and largely crystalline hafnia", "design": {"dopant": "Nb", "codopant": "Ca", "share": 75}, "added_cations_1e14_per_cm2": {"Ca": 5.44, "Nb": 1.81}, "method": "Learned potentials made this structure. NEP89 quenched the two films, and PET-MAD relaxed them, and then, with every mass set to 25 u, melted the middle of the stack at 5000 K, held it at 3200 K for 4.5 ps, cooled it to 1400 K in 9 ps and then to 100 K, and relaxed it. r²SCAN at 500 eV (PAW, Γ point, dipole correction) then relaxed it for up to 12 steps, towards 0.12 eV/Å. Atoms tagged 0 stayed where the potentials put them, and those tagged 2 moved as one body. The undoped stacks' and crystalline oxides' values were calculated beforehand in the DFT code, with the same PAW files. A threshold shift is the vacuum step of a blank, which is the same stack with a layer of HfO₂, less this stack's.", "check_against_measurements": "This method missed its check: for six elements, differences between mean shifts were 0.32 V off, where 0.25 was allowed and predicting no change gives 0.44. That supports a large change's direction, and not its size. The other quantities are unchecked. No measured shift was compared for Ca. No measured shift was compared for Nb.", "limits": "There is no silicon channel, gate metal or fixed charge, and the layer was put at the interface by hand. The potentials have no explicit long-range electrostatics. PET-MAD's energies favour large dipoles more than r²SCAN's do, so it probably exaggerates differences between layers. The slab's free faces can set its gap. The melt's height is fixed by an assumed volume for each oxide, which the added thickness mostly repeats.", "note": "This is one small glass. Its step scatters from glass to glass by 0.6 to 1.2 V, depending on the layer, so only the mean of many is a prediction. A state's shares are as the DFT code divides it among the atoms, and another division would give other shares.", "zero_of_the_shifts": "The blank only adds HfO₂ to HfO₂, which should shift nothing, yet its vacuum step lies 0.26 ± 0.05 V from that of the stack with no layer, for an unknown cause. So the zero of these shifts is unsure by about that much, and those from the blank were mostly more negative than the measured ones.", "threshold_shift_of_all_cells_V": {"mean": -0.777, "standard_error": 0.077, "cells": 128, "mean_from_the_stack_with_no_layer": -0.513}, "r2SCAN": {"vacuum_step_hafnia_less_silica_eV": -1.045, "slab_gap_eV": 2.947, "highest_filled_state_shares": {"O": 0.94, "Si": 0.04, "Hf": 0.0, "Ca": 0.01, "Nb": 0.0}, "lowest_empty_state_shares": {"O": 0.31, "Si": 0.0, "Hf": 0.08, "Ca": 0.01, "Nb": 0.61}, "threshold_shift_V": 0.271, "largest_force_left_eV_per_angstrom": 0.071, "dopants": {"Ca": {"effective_coordination_number": 5.16, "oxygen_bond_angstrom": 2.365, "share_of_its_oxygens_on_Si": 0.71, "share_of_its_oxygens_on_Hf": 0.25}, "Nb": {"effective_coordination_number": 3.79, "oxygen_bond_angstrom": 1.86, "share_of_its_oxygens_on_Si": 0.22, "share_of_its_oxygens_on_Hf": 0.67}}, "Si_O_Si_bridges": 41, "oxygens_on_one_Si": 13, "O_O_bonds": 0}, "structure_from_the_learned_potentials": {"cell_angstrom": [10.5, 10.5, 29.0], "elements": "O O O O O O Si O O O O Si O Si O O O O O O Si Si O O O Si O O Si Si O O Si O O O Si Si O O O Si O Si O Si O O O O O Si Si Si O O Si Si O Si O Si O Si O O O Si O O O Si O O O Hf O O O Hf Hf Hf O O O Hf Hf O O O O O O O O O O O Hf O O Hf O Hf O Hf O O Hf Hf O O Hf O O Hf Hf Hf O O O O O Hf Hf Hf O O O O O O Hf O O O Hf Hf O O Hf Hf O O Ca O Ca O O O Ca Nb Ca O Ca O Nb Ca O O O O O", "tags": "1000110101101101010001000110101111010011010010111001100011011011001000101211222212112122121222211111122121122121211221122221211112122112111222121111111111111111111", "positions_angstrom": [[0.118, 5.421, 12.843], [0.661, 9.747, 8.301], [6.392, 0.08, 6.036], [7.056, 6.276, 7.926], [8.384, 1.943, 13.346], [6.564, 4.626, 9.899], [3.548, 4.322, 8.548], [2.665, 1.196, 12.392], [1.014, 5.761, 5.678], [1.76, 9.206, 10.736], [5.884, 9.581, 14.803], [2.032, 4.522, 5.977], [3.571, 7.087, 11.743], [5.477, 8.336, 8.908], [0.21, 8.219, 6.183], [8.608, 2.019, 9.539], [8.786, 9.761, 7.026], [3.563, 5.393, 9.741], [6.623, 9.384, 8.45], [3.448, 2.837, 9.195], [7.683, 5.137, 8.856], [5.997, 10.01, 13.276], [4.848, 4.446, 7.578], [6.923, 8.059, 6.1], [3.56, 4.6, 5.325], [10.362, 5.912, 9.587], [3.191, 9.148, 15.713], [0.083, 6.417, 8.089], [1.547, 10.312, 9.554], [8.781, 2.547, 8.05], [5.754, 8.009, 10.47], [2.429, 4.632, 12.03], [0.503, 8.324, 11.257], [0.882, 7.975, 12.837], [0.452, 0.403, 5.922], [0.57, 2.869, 12.278], [10.4, 6.648, 6.479], [6.131, 1.59, 6.603], [0.399, 4.505, 10.237], [4.608, 9.444, 12.457], [1.228, 3.154, 5.528], [0.813, 4.374, 11.809], [7.602, 1.926, 7.162], [0.953, 1.858, 6.489], [0.69, 6.904, 10.53], [5.069, 4.354, 5.972], [8.748, 5.952, 9.846], [4.299, 7.852, 8.094], [6.46, 2.9, 11.856], [2.431, 1.623, 7.098], [10.278, 2.245, 7.543], [1.12, 1.35, 12.012], [6.875, 2.346, 13.345], [3.51, 1.493, 8.29], [5.62, 2.829, 5.651], [5.017, 1.381, 7.757], [4.951, 7.937, 11.922], [6.496, 4.475, 11.514], [8.871, 6.285, 5.993], [3.589, 5.518, 11.326], [0.833, 1.032, 10.393], [7.275, 6.494, 6.334], [5.949, 7.313, 12.954], [0.341, 6.734, 13.776], [2.263, 4.556, 7.589], [8.531, 4.134, 7.918], [4.91, 4.827, 11.98], [10.399, 9.663, 6.855], [6.222, 5.468, 5.579], [3.064, 0.186, 9.1], [9.556, 8.898, 11.041], [7.186, 9.444, 6.915], [4.936, 0.269, 17.271], [3.947, 10.166, 23.663], [4.102, 1.274, 19.974], [9.323, 7.339, 19.505], [9.183, 2.519, 21.661], [7.443, 7.726, 23.617], [7.449, 10.169, 23.666], [5.694, 3.767, 23.245], [5.72, 3.779, 19.494], [7.446, 1.108, 22.14], [1.626, 7.361, 18.217], [5.631, 5.506, 18.69], [3.944, 2.473, 23.612], [5.254, 8.589, 16.385], [3.949, 6.353, 22.139], [9.196, 10.489, 21.852], [5.751, 1.124, 13.306], [3.943, 4.916, 23.671], [0.42, 6.329, 20.099], [2.189, 2.513, 21.66], [0.449, 4.913, 23.675], [9.191, 7.767, 21.66], [5.698, 10.49, 21.848], [9.285, 6.716, 17.53], [7.248, 0.996, 19.993], [9.792, 9.159, 19.152], [2.326, 2.226, 19.495], [0.733, 3.78, 19.356], [6.401, 8.83, 18.265], [5.698, 9.018, 23.238], [5.692, 2.516, 21.657], [2.7, 6.936, 16.481], [7.444, 4.918, 23.675], [9.406, 2.821, 19.536], [0.863, 0.373, 16.153], [0.439, 2.471, 23.616], [9.193, 3.768, 23.25], [2.633, 8.498, 19.53], [5.698, 5.237, 21.855], [5.728, 2.817, 17.72], [7.446, 6.356, 22.145], [3.637, 6.594, 20.059], [4.44, 9.164, 20.015], [2.2, 9.015, 23.238], [0.45, 6.35, 22.143], [5.664, 0.094, 19.27], [1.294, 6.672, 15.033], [2.205, 7.762, 21.653], [7.438, 2.475, 23.618], [3.953, 7.724, 23.611], [9.197, 5.241, 21.863], [2.105, 5.331, 19.148], [3.946, 1.104, 22.138], [10.498, 0.124, 18.059], [7.287, 1.198, 15.858], [7.714, 3.825, 19.62], [0.435, 1.246, 19.954], [0.454, 7.721, 23.61], [4.022, 7.895, 17.919], [2.197, 5.235, 21.853], [9.197, 9.02, 23.243], [3.517, 3.904, 19.671], [7.476, 6.807, 20.048], [0.447, 10.162, 23.668], [5.569, 7.345, 19.431], [2.79, 0.507, 16.612], [2.608, 5.17, 17.279], [2.194, 10.487, 21.849], [0.445, 1.103, 22.142], [2.195, 3.767, 23.245], [9.333, 7.172, 14.276], [5.698, 7.766, 21.653], [8.756, 0.635, 11.242], [2.06, 10.174, 18.501], [6.129, 5.736, 14.479], [7.479, 5.274, 12.443], [3.895, 1.624, 15.255], [9.21, 9.445, 16.44], [2.435, 9.672, 13.501], [5.68, 1.854, 16.149], [9.451, 0.777, 14.902], [6.111, 3.278, 14.513], [3.987, 2.68, 13.178], [7.008, 7.38, 15.949], [8.791, 7.717, 16.091], [7.996, 7.502, 11.98], [7.339, 9.691, 12.491], [0.279, 0.343, 12.94], [9.367, 1.728, 17.906], [2.438, 2.182, 17.594], [4.501, 6.831, 15.581]]}, "structure_after_r2SCAN": {"cell_angstrom": [10.5, 10.5, 29.0], "elements": "O O O O O O Si O O O O Si O Si O O O O O O Si Si O O O Si O O Si Si O O Si O O O Si Si O O O Si O Si O Si O O O O O Si Si Si O O Si Si O Si O Si O Si O O O Si O O O Si O O O Hf O O O Hf Hf Hf O O O Hf Hf O O O O O O O O O O O Hf O O Hf O Hf O Hf O O Hf Hf O O Hf O O Hf Hf Hf O O O O O Hf Hf Hf O O O O O O Hf O O O Hf Hf O O Hf Hf O O Ca O Ca O O O Ca Nb Ca O Ca O Nb Ca O O O O O", "tags": "1000110101101101010001000110101111010011010010111001100011011011001000101211222212112122121222211111122121122121211221122221211112122112111222121111111111111111111", "positions_angstrom": [[0.101, 5.354, 12.752], [0.661, 9.747, 8.301], [6.392, 0.08, 6.036], [7.056, 6.276, 7.926], [8.363, 1.808, 13.262], [6.545, 4.596, 9.856], [3.548, 4.322, 8.548], [2.609, 1.155, 12.363], [1.014, 5.761, 5.678], [1.769, 9.162, 10.701], [5.955, 9.471, 14.711], [2.032, 4.522, 5.977], [3.508, 6.975, 11.794], [5.384, 8.398, 8.836], [0.21, 8.219, 6.183], [8.606, 2.021, 9.534], [8.786, 9.761, 7.026], [3.567, 5.4, 9.728], [6.623, 9.384, 8.45], [3.448, 2.837, 9.195], [7.683, 5.137, 8.856], [5.971, 9.905, 13.178], [4.848, 4.446, 7.578], [6.923, 8.059, 6.1], [3.56, 4.6, 5.325], [10.366, 5.872, 9.57], [3.247, 8.926, 15.57], [0.083, 6.417, 8.089], [1.552, 10.289, 9.545], [8.781, 2.547, 8.05], [5.562, 7.983, 10.378], [2.408, 4.502, 11.967], [0.516, 8.265, 11.206], [0.884, 7.918, 12.785], [0.452, 0.403, 5.922], [0.493, 2.806, 12.235], [10.4, 6.648, 6.479], [6.131, 1.59, 6.603], [0.383, 4.44, 10.167], [4.536, 9.348, 12.453], [1.228, 3.154, 5.528], [0.786, 4.288, 11.74], [7.602, 1.926, 7.162], [0.953, 1.858, 6.489], [0.732, 6.836, 10.503], [5.069, 4.354, 5.972], [8.751, 5.938, 9.849], [4.26, 7.982, 7.915], [6.444, 2.789, 11.765], [2.431, 1.623, 7.098], [10.278, 2.245, 7.543], [1.068, 1.297, 11.98], [6.858, 2.228, 13.251], [3.51, 1.493, 8.29], [5.62, 2.829, 5.651], [5.017, 1.381, 7.757], [4.875, 7.859, 11.88], [6.478, 4.368, 11.46], [8.871, 6.285, 5.993], [3.568, 5.43, 11.323], [0.81, 0.995, 10.358], [7.275, 6.494, 6.334], [5.942, 7.215, 12.83], [0.304, 6.668, 13.679], [2.263, 4.556, 7.589], [8.531, 4.134, 7.918], [4.894, 4.717, 11.94], [10.399, 9.663, 6.855], [6.222, 5.468, 5.579], [3.064, 0.186, 9.1], [9.564, 8.813, 10.962], [7.186, 9.444, 6.915], [4.968, 0.025, 17.134], [3.981, 9.898, 23.472], [4.141, 1.036, 19.782], [9.366, 7.096, 19.33], [9.217, 2.251, 21.471], [7.477, 7.457, 23.427], [7.483, 9.9, 23.475], [5.728, 3.498, 23.055], [5.74, 3.524, 19.347], [7.48, 0.84, 21.95], [1.673, 7.126, 18.055], [5.657, 5.24, 18.528], [3.978, 2.205, 23.422], [5.279, 8.38, 16.23], [3.983, 6.085, 21.949], [9.23, 10.221, 21.661], [5.729, 1.016, 13.237], [3.977, 4.648, 23.48], [0.449, 6.073, 19.908], [2.223, 2.244, 21.47], [0.483, 4.644, 23.484], [9.225, 7.498, 21.469], [5.732, 10.222, 21.658], [9.326, 6.529, 17.342], [7.308, 0.734, 19.806], [9.89, 8.908, 19.012], [2.346, 1.971, 19.319], [0.744, 3.527, 19.178], [6.446, 8.591, 18.12], [5.732, 8.75, 23.047], [5.726, 2.248, 21.467], [2.724, 6.725, 16.317], [7.478, 4.649, 23.484], [9.435, 2.544, 19.333], [0.943, 0.027, 15.958], [0.473, 2.202, 23.425], [9.227, 3.499, 23.059], [2.677, 8.241, 19.383], [5.732, 4.969, 21.665], [5.697, 2.57, 17.576], [7.48, 6.088, 21.955], [3.665, 6.332, 19.87], [4.473, 8.909, 19.861], [2.234, 8.747, 23.047], [0.484, 6.082, 21.952], [5.704, -0.165, 19.115], [1.203, 6.559, 14.969], [2.239, 7.494, 21.463], [7.472, 2.206, 23.427], [3.987, 7.455, 23.42], [9.231, 4.972, 21.672], [2.126, 5.073, 18.944], [3.98, 0.836, 21.947], [10.559, -0.139, 17.883], [7.336, 1.071, 15.743], [7.742, 3.537, 19.424], [0.447, 0.983, 19.771], [0.488, 7.453, 23.419], [4.064, 7.657, 17.754], [2.232, 4.966, 21.662], [9.231, 8.751, 23.052], [3.52, 3.648, 19.471], [7.517, 6.547, 19.86], [0.481, 9.894, 23.478], [5.608, 7.08, 19.257], [2.84, 0.262, 16.505], [2.626, 4.936, 17.068], [2.228, 10.218, 21.658], [0.479, 0.834, 21.952], [2.229, 3.498, 23.055], [9.28, 7.108, 14.103], [5.733, 7.497, 21.463], [8.741, 0.549, 11.184], [2.121, 9.945, 18.369], [6.164, 5.584, 14.349], [7.476, 5.154, 12.384], [3.888, 1.396, 15.134], [9.188, 9.305, 16.34], [2.358, 9.639, 13.499], [5.692, 1.625, 16.005], [9.486, 0.768, 14.904], [6.096, 3.138, 14.428], [3.955, 2.597, 13.17], [7.022, 7.208, 15.808], [8.798, 7.578, 15.954], [7.973, 7.428, 11.882], [7.247, 9.601, 12.286], [0.226, 0.272, 12.877], [9.477, 1.496, 17.654], [2.326, 1.938, 17.412], [4.515, 6.629, 15.402]]}, "run_times": ["melt and quench of 2 cells with the learned potential PET-MAD, 64 runs (163 atoms): 3,437 to 7,328 s each on 4 vCPUs (AMD EPYC).", "r²SCAN relaxation, 128 runs (163 atoms): 124 to 927 s each on 16 vCPUs (AMD EPYC, Intel Xeon).", "HSE06 single point, 4 runs (163 atoms): 582 to 1,084 s each on 16 vCPUs (AMD EPYC, Intel Xeon)."]}